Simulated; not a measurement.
{"formula": "Mg7Ag2Zn2", "space_group": "Imm2", "property": "relaxed structure and formation energy", "method": {"name": "r²SCAN", "program": "dft", "known_error": "On alloys and other crystals with few anions or none in our tests, it missed measured formation enthalpies by 0.05 eV per atom and volumes by 1.5% on average. Its competing phases and elements may have used any of our builds. Put on one zero, their energies agreed within 0.13 meV per atom in nine of ten, but about one magnetic run in fifty ended in another state."}, "notes": ["A learned potential took the relaxation's first steps, and DFT finished it. No distortion of lower symmetry was looked for, except any that an order of spins or orbitals brings, so the crystal may be unstable against one.", "The hull is built from a list of measured and predicted phases of these elements, in the same method. Most of those were relaxed by a learned potential and then loosely by DFT, which in a few left the potential's cell as it was.", "In our tests the cohesive energies of 22 transition metals missed by 0.4 eV per atom on average, and a compound carries its elements' errors in proportion.", "The states at the Fermi level are averaged over about 0.1 eV.", "A label such as Mg1 counts that element's sites, in the structure's order.", "The formation energy is relative to hcp Mg, fcc Ag and hcp Zn.", "Our list of phases has no other structure of this formula, so none was compared."], "values": {"formation_energy_eV_per_atom": -0.054, "energy_above_hull_meV_per_atom": 86, "cohesive_energy_eV_per_atom": 1.93, "band_gap_eV": 0.0, "states_at_fermi_level_per_eV_per_atom": 0.34, "unenhanced_sommerfeld_coefficient_mJ_per_K2_per_mol_of_atoms": 0.79, "density_g_per_cm3": 3.92, "volume_Å3_per_atom": 19.89, "magnetic_order": "none", "dimensions_of_bonding": 3, "is_polar": true, "nearest_neighbours_Å": {"Mg–Zn": 2.72, "Mg–Ag": 2.77}, "neighbours": {"Mg1": "3 Zn (1 at 2.72 and 2 at 2.80 Å) and 10 Mg (2 at 3.13, 4 at 3.39 and 4 at 3.54 Å)", "Mg2": "3 Zn (1 at 2.75 and 2 at 2.83 Å), 2 Ag at 2.80 Å and 7 Mg at 3.10 to 3.27 Å", "Mg3": "1 Zn at 2.74 Å, 3 Ag (2 at 2.77 and 1 at 2.90 Å) and 8 Mg at 3.13 to 3.39 Å", "Mg4": "2 Zn at 2.81 Å, 3 Ag (2 at 2.83 and 1 at 3.19 Å) and 8 Mg at 3.13 to 3.54 Å", "Ag": "8 Mg at 2.77 to 3.19 Å and 2 Ag at 3.13 Å", "Zn1": "7 Mg (1 at 2.72, 2 at 2.75 and 4 at 2.81 Å) and 2 Zn at 3.13 Å", "Zn2": "8 Mg (2 at 2.74, 2 at 2.80 and 4 at 2.83 Å) and 2 Zn at 3.13 Å"}, "lowest_mixture_of_other_formulas": [{"formula": "Mg26Ag7", "space_group": "Fm-3", "share_of_atoms": 0.5, "formation_energy_eV_per_atom": -0.117, "structure_is_from": "the Materials Project"}, {"formula": "MgZn2", "space_group": "P6_3/mmc", "share_of_atoms": 0.273, "formation_energy_eV_per_atom": -0.165, "structure_is_from": "the Materials Project"}, {"formula": "Mg2Ag", "space_group": "Fd-3m", "share_of_atoms": 0.227, "formation_energy_eV_per_atom": -0.16, "structure_is_from": "Alexandria"}], "energy_above_that_mixture_meV_per_atom": 86}, "structure": {"cell": {"a": 3.127, "b": 15.407, "c": 9.081}, "sites": [["Mg", "2a", 0, 0, 0], ["Mg", "4d", 0, 0.1006, 0.4506], ["Mg", "4d", 0, 0.3305, 0.6641], ["Mg", "4d", 0, 0.3521, 0.256], ["Ag", "4d", 0, 0.2485, 0.9515], ["Zn", "2a", 0, 0, 0.7009], ["Zn", "2b", 0, 0.5, 0.7557]], "relaxed_in": "r²SCAN", "before_relaxation": {"source": "a calculated one from the Alexandria database", "space_group": "Imm2", "cell": {"a": 3.236, "b": 15.073, "c": 9.229}, "sites": [["Mg", "2a", 0, 0, 0], ["Mg", "4d", 0, 0.1045, 0.4502], ["Mg", "4d", 0, 0.3276, 0.667], ["Mg", "4d", 0, 0.3527, 0.2515], ["Ag", "4d", 0, 0.2421, 0.9511], ["Zn", "2a", 0, 0, 0.7001], ["Zn", "2b", 0, 0.5, 0.756]]}}, "notes_on_the_results": {"notes": ["No lower state came from starting with parallel spins."]}, "run_times": {"relaxation_and_ground_state": ["The learned potential PET-MAD, first guess at the structure, which DFT may not use (11 atoms): 18 s on 4 vCPUs (AMD EPYC).", "r²SCAN single point, 5 runs (11 atoms): from 17 s (160 k-points, light settings) to 39 s (432 k-points) on 4 vCPUs, summing to 2.3 min.", "r²SCAN relaxation, 2 runs (11 atoms, 4 steps): 10 s (192 k-points) and 16 s (432 k-points) on 16 vCPUs (AMD EPYC).", "r²SCAN single point with band energies (11 atoms, 216 k-points, bands at 176 k-points): 17 s on 16 vCPUs (AMD EPYC).", "Together these used 22 vCPU-minutes."]}}